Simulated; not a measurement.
{"material": "monolayer InSe on Pt(100)", "family": "contacts to monolayer semiconductors", "design": {"channel": "InSe", "contact": "Pt", "face": "(100)"}, "system": "monolayer InSe on Pt(100)", "channel": "InSe", "contact": "Pt", "contact_structure": "fcc", "contact_face": "(100)", "method": "One unstrained sheet on a slab of the contact, relaxed in r²SCAN+rVV10 by our DFT code, with 0.1 eV of Gaussian smearing, from a structure that the learned potential PET-MAD had chosen and relaxed. The free sheet's HSE06 band edges, with spin–orbit shifts from r²SCAN in VASP, are placed by the electrostatic potential at the sheet's innermost atoms. The values are the cells' weighted mean.", "check_against_measurements": {"summary": "Against published spectra of 18 monolayers on clean conductors (such as those of Bruix et al.), hole barriers were 0.20 eV off (root mean square, and 0.64 at worst), and the change from one channel to another 0.13 eV off, while three monolayer transistors' electron barriers (Xing et al. and Liu et al.) were 0.16 to 0.63 eV under the calculated ones. The change from one contact to another is much less sure: in those spectra it was 0.23 eV off, no better than predicting no change (0.20), and in devices, mostly of thicker flakes that were calculated as one sheet, it was 0.34 eV off against 0.42, a gain that rests on one laboratory's series, with only 5 of 14 large calculated changes measured at half their size or more. One more measured contact gave no result, as its relaxation didn't settle. A later comparison, with one spectrum each of MoSSe, WSSe, PtTe₂, phosphorene, arsenene and PbI₂ (such as that of Sakano et al.), was worse: their hole barriers were 0.38 eV off (0.73 for phosphorene), and a change of channel 0.41 eV, against 0.73 for predicting none. Beyond those, only the dichalcogenides of Mo and W, PtSe₂, InSe and GaSe were compared. The other properties, the metallic compounds and most of the other contacts weren't.", "properties": {"electron barrier": {"bar": "missed, with an error of 0.23 eV in a change of contact in spectra, against 0.20 for predicting no change, though it met the bar in devices and, over all the spectra, for a change of channel", "least_change_taken_as_resolved": "0.45 eV"}, "hole barrier": {"bar": "missed, with an error of 0.23 eV in a change of contact in spectra, against 0.20 for predicting no change, though it met the bar in devices and, over all the spectra, for a change of channel", "least_change_taken_as_resolved": "0.45 eV"}}, "failed": {"a barrier's change between two contacts, against spectra": "an error in a change of 0.23 eV, against a bar of 0.40 and 0.20 for predicting no change, though it beat that against devices"}}, "limits": "This is an ideal, clean and static contact to an undoped sheet, unlike a metal that is evaporated straight onto one. The free sheet's edges are moved rigidly, which leaves out the contact's screening of the gap and the mixing of their states. Barriers read from transistors can be far lower. Only pure Fe, Co and Ni have spin, and no charge density wave is looked for, though a contact's free top layer can relax into one. The sheet can shift one thin slab's work function by up to about 0.3 eV.", "caution": "Some of these results are doubtful; see the notes after them.", "definitions": "The electron barrier is the sheet's conduction edge less the Fermi level, and the hole barrier the Fermi level less its valence edge. The spacing is between the two facing planes of atoms. The work of separation parts the two without letting either relax.", "free_sheet": {"structure": "GaSe type", "lattice_A": [4.007, 4.007], "ionisation_energy_eV": 6.473, "electron_affinity_eV": 4.061}, "values": {"electron_barrier_eV": 0.631, "hole_barrier_eV": 1.781, "work_function_of_slab_underside_eV": 5.808, "vacuum_level_change_on_adding_sheet_eV": -1.067, "rigid_work_of_separation_J_per_m2": 1.298, "spacing_between_outer_planes_A": 2.147}, "cells": [{"contact_thickness": "5 planes", "contact_strains": [0.021, -0.0176], "area_A2": 69.53, "weight": 0.5, "values": {"electron_barrier_eV": 0.624, "hole_barrier_eV": 1.788, "work_function_of_slab_underside_eV": 5.802, "vacuum_level_change_on_adding_sheet_eV": -1.066, "rigid_work_of_separation_J_per_m2": 1.285, "spacing_between_outer_planes_A": 2.149}, "largest_force_eV_per_A": 0.038, "structure_from_learned_potential": {"cell_A": [[4.007, 0.0, 0.0], [-2.004, 17.351, 0.0], [0.0, 0.0, 29.668]], "symbols": ["In", "In", "Se", "Se", "In", "In", "Se", "Se", "In", "In", "Se", "Se", "In", "In", "Se", "Se", "In", "In", "Se", "Se", "Pt", "Pt", "Pt", "Pt", "Pt", "Pt", "Pt", "Pt", "Pt", "Pt", "Pt", "Pt", "Pt", "Pt", "Pt", "Pt", "Pt", "Pt", "Pt", "Pt", "Pt", "Pt", "Pt", "Pt", "Pt", "Pt", "Pt", "Pt", "Pt", "Pt", "Pt", "Pt", "Pt", "Pt", "Pt", "Pt", "Pt", "Pt", "Pt", "Pt", "Pt", "Pt", "Pt", "Pt", "Pt"], "positions_A": [[2.82, 5.009, 21.373], [2.757, 4.941, 18.575], [2.867, 7.392, 22.5], [2.854, 7.094, 16.998], [4.873, 8.458, 21.122], [4.859, 8.334, 18.291], [4.894, 10.823, 22.31], [5.034, 10.677, 16.964], [2.889, 11.989, 21.031], [3.02, 11.978, 18.211], [2.882, 14.26, 22.394], [2.945, 14.368, 16.984], [4.882, 15.479, 21.168], [4.97, 15.551, 18.344], [4.868, 17.708, 22.604], [4.934, 17.885, 17.046], [2.864, 18.906, 21.363], [2.888, 18.839, 18.55], [2.821, 21.212, 22.668], [2.728, 21.155, 17.266], [2.014, 1.938, 14.85], [0.037, -0.022, 14.86], [1.996, 5.772, 14.848], [0.003, 3.855, 14.905], [2.032, 9.628, 14.852], [0.036, 7.744, 14.854], [1.945, 13.465, 14.857], [-0.053, 11.604, 14.873], [0.013, 15.436, 14.861], [0.0, 1.928, 12.891], [2.004, 0.0, 12.891], [0.0, 5.784, 12.891], [2.004, 3.856, 12.891], [0.0, 9.64, 12.891], [2.004, 7.712, 12.891], [0.0, 13.496, 12.891], [2.004, 11.568, 12.891], [2.004, 15.424, 12.891], [2.004, 1.928, 10.906], [0.0, 0.0, 10.906], [2.004, 5.784, 10.906], [0.0, 3.856, 10.906], [2.004, 9.64, 10.906], [0.0, 7.712, 10.906], [2.004, 13.496, 10.906], [0.0, 11.568, 10.906], [0.0, 15.424, 10.906], [0.0, 1.928, 8.924], [2.004, 0.0, 8.924], [0.0, 5.784, 8.924], [2.004, 3.856, 8.924], [0.0, 9.64, 8.924], [2.004, 7.712, 8.924], [0.0, 13.496, 8.924], [2.004, 11.568, 8.924], [2.004, 15.424, 8.924], [2.004, 1.928, 7.0], [0.0, 0.0, 7.0], [2.004, 5.784, 7.0], [0.0, 3.856, 7.0], [2.004, 9.64, 7.0], [0.0, 7.712, 7.0], [2.004, 13.496, 7.0], [0.0, 11.568, 7.0], [0.0, 15.424, 7.0]]}, "structure_after_dft": {"cell_A": [[4.007, 0.0, 0.0], [-2.004, 17.351, 0.0], [0.0, 0.0, 29.668]], "symbols": ["In", "In", "Se", "Se", "In", "In", "Se", "Se", "In", "In", "Se", "Se", "In", "In", "Se", "Se", "In", "In", "Se", "Se", "Pt", "Pt", "Pt", "Pt", "Pt", "Pt", "Pt", "Pt", "Pt", "Pt", "Pt", "Pt", "Pt", "Pt", "Pt", "Pt", "Pt", "Pt", "Pt", "Pt", "Pt", "Pt", "Pt", "Pt", "Pt", "Pt", "Pt", "Pt", "Pt", "Pt", "Pt", "Pt", "Pt", "Pt", "Pt", "Pt", "Pt", "Pt", "Pt", "Pt", "Pt", "Pt", "Pt", "Pt", "Pt"], "positions_A": [[2.856, 4.997, 21.362], [2.799, 4.962, 18.567], [2.888, 7.381, 22.481], [2.808, 7.104, 16.95], [4.896, 8.442, 21.106], [4.804, 8.327, 18.279], [4.906, 10.826, 22.236], [5.069, 10.651, 16.912], [2.9, 11.971, 20.938], [3.051, 12.024, 18.109], [2.896, 14.228, 22.328], [2.926, 14.44, 16.923], [4.897, 15.461, 21.13], [4.953, 15.631, 18.311], [4.846, 17.687, 22.57], [4.899, 17.96, 16.973], [2.842, 18.896, 21.348], [2.845, 18.876, 18.54], [2.857, 21.203, 22.649], [2.76, 21.189, 17.224], [1.999, 1.935, 14.838], [0.046, -0.026, 14.843], [1.983, 5.773, 14.833], [-0.001, 3.854, 14.885], [2.056, 9.622, 14.819], [0.042, 7.745, 14.853], [1.931, 13.463, 14.834], [-0.063, 11.606, 14.883], [0.033, 15.442, 14.842], [0.0, 1.928, 12.867], [2.004, 0.0, 12.867], [0.0, 5.784, 12.867], [2.004, 3.856, 12.867], [0.0, 9.64, 12.867], [2.004, 7.712, 12.867], [0.0, 13.496, 12.867], [2.004, 11.568, 12.867], [2.004, 15.424, 12.867], [2.004, 1.928, 10.913], [0.0, 0.0, 10.913], [2.004, 5.784, 10.913], [0.0, 3.856, 10.913], [2.004, 9.64, 10.913], [0.0, 7.712, 10.913], [2.004, 13.496, 10.913], [0.0, 11.568, 10.913], [0.0, 15.424, 10.913], [0.0, 1.928, 8.972], [2.004, 0.0, 8.972], [0.0, 5.784, 8.972], [2.004, 3.856, 8.972], [0.0, 9.64, 8.972], [2.004, 7.712, 8.972], [0.0, 13.496, 8.972], [2.004, 11.568, 8.972], [2.004, 15.424, 8.972], [2.004, 1.928, 7.06], [0.0, 0.0, 7.06], [2.004, 5.784, 7.06], [0.0, 3.856, 7.06], [2.004, 9.64, 7.06], [0.0, 7.712, 7.06], [2.004, 13.496, 7.06], [0.0, 11.568, 7.06], [0.0, 15.424, 7.06]]}}, {"contact_thickness": "6 planes", "contact_strains": [0.021, -0.0176], "area_A2": 69.53, "weight": 0.5, "values": {"electron_barrier_eV": 0.638, "hole_barrier_eV": 1.774, "work_function_of_slab_underside_eV": 5.813, "vacuum_level_change_on_adding_sheet_eV": -1.067, "rigid_work_of_separation_J_per_m2": 1.312, "spacing_between_outer_planes_A": 2.146}, "largest_force_eV_per_A": 0.034, "structure_from_learned_potential": {"cell_A": [[4.007, 0.0, 0.0], [-2.004, 17.351, 0.0], [0.0, 0.0, 31.661]], "symbols": ["In", "In", "Se", "Se", "In", "In", "Se", "Se", "In", "In", "Se", "Se", "In", "In", "Se", "Se", "In", "In", "Se", "Se", "Pt", "Pt", "Pt", "Pt", "Pt", "Pt", "Pt", "Pt", "Pt", "Pt", "Pt", "Pt", "Pt", "Pt", "Pt", "Pt", "Pt", "Pt", "Pt", "Pt", "Pt", "Pt", "Pt", "Pt", "Pt", "Pt", "Pt", "Pt", "Pt", "Pt", "Pt", "Pt", "Pt", "Pt", "Pt", "Pt", "Pt", "Pt", "Pt", "Pt", "Pt", "Pt", "Pt", "Pt", "Pt", "Pt", "Pt", "Pt", "Pt", "Pt", "Pt", "Pt", "Pt", "Pt"], "positions_A": [[2.817, 5.018, 23.367], [2.754, 4.952, 20.569], [2.866, 7.4, 24.497], [2.856, 7.105, 18.992], [4.872, 8.466, 23.119], [4.861, 8.341, 20.289], [4.893, 10.833, 24.304], [5.035, 10.68, 18.955], [2.888, 11.994, 23.02], [3.02, 11.98, 20.201], [2.879, 14.269, 24.376], [2.943, 14.371, 18.974], [4.878, 15.489, 23.151], [4.967, 15.561, 20.327], [4.864, 17.715, 24.594], [4.928, 17.898, 19.032], [2.86, 18.915, 23.354], [2.882, 18.847, 20.541], [2.818, 21.22, 24.661], [2.725, 21.166, 19.26], [2.012, 1.938, 16.841], [0.038, -0.024, 16.849], [1.997, 5.773, 16.839], [0.003, 3.854, 16.897], [2.032, 9.629, 16.841], [0.036, 7.744, 16.846], [1.945, 13.465, 16.847], [-0.053, 11.605, 16.864], [0.014, 15.436, 16.852], [0.0, 1.928, 14.883], [2.004, 0.0, 14.883], [0.0, 5.784, 14.883], [2.004, 3.856, 14.883], [0.0, 9.64, 14.883], [2.004, 7.712, 14.883], [0.0, 13.496, 14.883], [2.004, 11.568, 14.883], [2.004, 15.424, 14.883], [2.004, 1.928, 12.895], [0.0, 0.0, 12.895], [2.004, 5.784, 12.895], [0.0, 3.856, 12.895], [2.004, 9.64, 12.895], [0.0, 7.712, 12.895], [2.004, 13.496, 12.895], [0.0, 11.568, 12.895], [0.0, 15.424, 12.895], [0.0, 1.928, 10.906], [2.004, 0.0, 10.906], [0.0, 5.784, 10.906], [2.004, 3.856, 10.906], [0.0, 9.64, 10.906], [2.004, 7.712, 10.906], [0.0, 13.496, 10.906], [2.004, 11.568, 10.906], [2.004, 15.424, 10.906], [2.004, 1.928, 8.924], [0.0, 0.0, 8.924], [2.004, 5.784, 8.924], [0.0, 3.856, 8.924], [2.004, 9.64, 8.924], [0.0, 7.712, 8.924], [2.004, 13.496, 8.924], [0.0, 11.568, 8.924], [0.0, 15.424, 8.924], [0.0, 1.928, 7.0], [2.004, 0.0, 7.0], [0.0, 5.784, 7.0], [2.004, 3.856, 7.0], [0.0, 9.64, 7.0], [2.004, 7.712, 7.0], [0.0, 13.496, 7.0], [2.004, 11.568, 7.0], [2.004, 15.424, 7.0]]}, "structure_after_dft": {"cell_A": [[4.007, 0.0, 0.0], [-2.004, 17.351, 0.0], [0.0, 0.0, 31.661]], "symbols": ["In", "In", "Se", "Se", "In", "In", "Se", "Se", "In", "In", "Se", "Se", "In", "In", "Se", "Se", "In", "In", "Se", "Se", "Pt", "Pt", "Pt", "Pt", "Pt", "Pt", "Pt", "Pt", "Pt", "Pt", "Pt", "Pt", "Pt", "Pt", "Pt", "Pt", "Pt", "Pt", "Pt", "Pt", "Pt", "Pt", "Pt", "Pt", "Pt", "Pt", "Pt", "Pt", "Pt", "Pt", "Pt", "Pt", "Pt", "Pt", "Pt", "Pt", "Pt", "Pt", "Pt", "Pt", "Pt", "Pt", "Pt", "Pt", "Pt", "Pt", "Pt", "Pt", "Pt", "Pt", "Pt", "Pt", "Pt", "Pt"], "positions_A": [[2.856, 5.003, 23.345], [2.812, 4.971, 20.547], [2.887, 7.386, 24.468], [2.806, 7.114, 18.932], [4.896, 8.448, 23.095], [4.8, 8.336, 20.266], [4.907, 10.833, 24.226], [5.074, 10.654, 18.89], [2.902, 11.976, 22.926], [3.054, 12.023, 20.096], [2.895, 14.239, 24.307], [2.927, 14.435, 18.901], [4.896, 15.47, 23.108], [4.954, 15.63, 20.287], [4.845, 17.696, 24.55], [4.901, 17.964, 18.954], [2.841, 18.904, 23.328], [2.845, 18.886, 20.518], [2.857, 21.21, 24.631], [2.77, 21.198, 19.199], [1.998, 1.933, 16.822], [0.048, -0.026, 16.823], [1.984, 5.773, 16.814], [-0.003, 3.853, 16.867], [2.055, 9.619, 16.798], [0.042, 7.743, 16.836], [1.93, 13.464, 16.813], [-0.064, 11.607, 16.866], [0.032, 15.445, 16.826], [0.0, 1.928, 14.849], [2.004, 0.0, 14.849], [0.0, 5.784, 14.849], [2.004, 3.856, 14.849], [0.0, 9.64, 14.849], [2.004, 7.712, 14.849], [0.0, 13.496, 14.849], [2.004, 11.568, 14.849], [2.004, 15.424, 14.849], [2.004, 1.928, 12.888], [0.0, 0.0, 12.888], [2.004, 5.784, 12.888], [0.0, 3.856, 12.888], [2.004, 9.64, 12.888], [0.0, 7.712, 12.888], [2.004, 13.496, 12.888], [0.0, 11.568, 12.888], [0.0, 15.424, 12.888], [0.0, 1.928, 10.934], [2.004, 0.0, 10.934], [0.0, 5.784, 10.934], [2.004, 3.856, 10.934], [0.0, 9.64, 10.934], [2.004, 7.712, 10.934], [0.0, 13.496, 10.934], [2.004, 11.568, 10.934], [2.004, 15.424, 10.934], [2.004, 1.928, 8.988], [0.0, 0.0, 8.988], [2.004, 5.784, 8.988], [0.0, 3.856, 8.988], [2.004, 9.64, 8.988], [0.0, 7.712, 8.988], [2.004, 13.496, 8.988], [0.0, 11.568, 8.988], [0.0, 15.424, 8.988], [0.0, 1.928, 7.074], [2.004, 0.0, 7.074], [0.0, 5.784, 7.074], [2.004, 3.856, 7.074], [0.0, 9.64, 7.074], [2.004, 7.712, 7.074], [0.0, 13.496, 7.074], [2.004, 11.568, 7.074], [2.004, 15.424, 7.074]]}}], "notes_on_the_results": {"notes": ["the sheet is chemically bound, by over 1 J/m², so mixed states may lie in its gap, and the barriers only say where the free sheet's edges would lie"]}, "run_times": ["starting structure from the learned potential PET-MAD, 2 runs (65 to 74 atoms): 78 to 86 s each on 16 vCPUs (AMD EPYC).", "r²SCAN+rVV10 relaxation in our DFT code, 2 runs (65 to 74 atoms): 651 to 1,223 s each on 16 vCPUs (AMD EPYC, Intel Xeon).", "r²SCAN+rVV10 single point in our DFT code (65 atoms): 179 s on 16 vCPUs (AMD EPYC).", "r²SCAN+rVV10 single points on the whole and its two parts in our DFT code, 2 runs (65 to 74 atoms): 322 to 324 s each on 16 vCPUs (AMD EPYC).", "r²SCAN+rVV10 single point in our DFT code (74 atoms): 117 s on 60 vCPUs (AMD EPYC)."]}